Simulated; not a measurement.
{"kind": "a ferroelectric domain wall's energy and its barrier to moving", "material": "CdSe", "phase": "wurtzite (P6₃mc), whose non-polar parent has flat hexagonal layers. That phase is assumed, and needn't be the stable one, nor switch in practice", "condition": "a bulk crystal strained across its polar axis, by −3% in both directions, with c relaxed, as in a film", "wall": "180° wall on (10-10), the zigzag inversion boundary IDB*", "method": "Plane-wave PAW DFT at 0 K, with no applied field and no zero-point energy, in our DFT code, whose builds are named with the runs below. The main method is r²SCAN+rVV10, on whose forces the structures were relaxed. The periodic cell has 36 sites and two walls, and is 33 Å long. Its first two vectors are the single domain's, and its third was free, under that domain's own stress, so that the energies are enthalpies. The two domains were joined at a plane and relaxed, from 3 starts. The learned potential PET-MAD then relaxed 15 shaken or shifted copies of one wall, and found no other low form that passed our tests. The step is a climbing elastic band of 7 images, on which one wall moves by 3.63 Å to its next like place, everywhere at once. PET-MAD relaxed 4 starting paths, and DFT 1 of them, with steps that the potential proposed. All that was done again in r²SCAN and PBEsol, each from its own relaxed crystal. The values in LDA and HSE06 are single points on the main method's structures, stretched to each one's own lattice, which tend to agree better than separate relaxations would. Our DFT code's energies are on a 3×4×1 k-mesh through Γ, where the relaxations had it shifted, at a cutoff of 450 eV (300 in HSE06). Its search for lower electronic states was on for each of those points, which were closed shells, without spin. A real wall moves far more easily, by small nuclei and with the help of heat.", "numerical_checks": "In a few early wurtzites and PbTiO₃, VASP's wall energies and barriers on the same structures lay within 3% of these. In 19 walls a search three times as wide changed no energy by over 0.1%, and lowered no barrier by over 3.4 mJ/m² (7%). In short cells of 17 wurtzites and PbTiO₃ the RPA's wall energies lay 3 to 14% over r²SCAN's, and its barriers within 9%. In AgI, CuI and CuBr its energies were 25 to 290% higher, and its barriers up to 41%. In nine fluorites its energies lay within 3%, but for the Pbca wall's, which were about 10 mJ/m² (35 to 71%) lower, and its barriers were up to 54% higher. In longer cells GaN's values moved by under 1%, and the energy and barrier of PbTiO₃'s 90° wall by 1.5 and 11%.", "series": ["The 180° wall on (10-10), the zigzag inversion boundary IDB*, in bulk CdSe that is strained across its polar axis, changing the biaxial strain"], "lab_check": "No measured barrier or binding energy was found, nor any directly measured wall energy, so those are unchecked. The main method met five of six marks on walls' structure and gap, which were set beforehand. At GaN's (10-10) wall one domain's Ga layers lie 7.5 pm along c from the other's N layers, against a measured 8 ± 1 (7% less), and the wall expands by 4.7 pm, against 0 ± 4, which is the miss (1.7% of the planes' spacing; Labat et al., doi:10.1021/acsnano.5b03857). That plane is lower than (11-20), as is seen. The gap there is unchanged within 0.4%, where luminescence suggests a fall of 0.55% (arXiv:1607.04036). That met its mark only barely, so small changes of a gap shouldn't be trusted. In GaN with 31% Sc, the steps between facing columns are 2% larger for the metals, and 15% smaller for N, than those imaged in a film that its authors modelled at that share (arXiv:2312.08645).", "doubts": ["Some of these results are doubtful; see the notes after them."], "wall_energy_mJ_per_m2": {"r²SCAN+rVV10": 132.8, "r²SCAN": 117.1, "PBEsol": 114.4, "LDA": 138.5, "HSE06": 116.9}, "barrier_to_one_step_mJ_per_m2": {"r²SCAN+rVV10": 236.3, "r²SCAN": 224.0, "PBEsol": 239.1, "LDA": 261.7, "HSE06": 212.9}, "agreement": "The methods agree on the sign of the wall's energy, and span 17% of the largest value. The methods agree on the sign of the barrier, and span 19% of the largest value.", "frame": "The wall lies in the xy plane, with the domain A above it and B below, and a step moves it upwards, so that B grows. From the non-polar parent, A's cations are shifted against its anions towards +x, and B's towards −x, and at a 90° wall both towards +z as well. A row is a line of atoms along x.", "in_r²SCAN+rVV10": {"single_domain": {"lattice_Å": {"a": 4.187, "c": 7.245}, "tensile_stress_GPa": {"a": -2.6, "c": 0.0}, "change_of_polarisation_as_the_wall_passes_by_Berry_phases_µC_per_cm2": 108.8}, "expansion_across_the_wall_pm": 9, "offset_of_A's_cation_lattice_from_B's_along_x_and_y_pm": [143, 0], "rows_across_the_wall": {"columns": "element, height above the wall (Å), shift along x (Å) from the middle of its three anions in the basal plane and the two along c", "rows": ["Cd -6.0 -0.996", "Cd -4.8 -1.010", "Cd -2.4 -0.974", "Cd -1.2 -0.932", "Cd 1.2 0.932", "Cd 2.4 0.972", "Cd 4.8 1.011", "Cd 6.0 0.992", "Cd 8.5 0.999"]}, "bonds_and_charges": {"about": "An ion's neighbours are the counter-ions within 1.27 times the mean of its three shortest bonds.", "in_a_domain": {"Cd": {"ions_by_number_of_neighbours": {"4": 2}, "shortest_mean_longest_bond_Å": [2.613, 2.618, 2.626], "least_and_most_Bader_charge": [0.82, 0.82]}, "Se": {"least_and_most_Bader_charge": [-0.81, -0.81]}}, "within_2.9_Å_of_the_wall": {"Cd": {"ions_by_number_of_neighbours": {"4": 4}, "shortest_mean_longest_bond_Å": [2.592, 2.615, 2.658], "least_and_most_Bader_charge": [0.81, 0.82]}, "Se": {"least_and_most_Bader_charge": [-0.82, -0.81]}}, "the_same_at_the_top_of_the_step": {"Cd": {"ions_by_number_of_neighbours": {"3": 1, "4": 2}, "shortest_mean_longest_bond_Å": [2.546, 2.595, 2.695], "least_and_most_Bader_charge": [0.81, 0.82]}, "Se": {"least_and_most_Bader_charge": [-0.88, -0.8]}}}, "step": {"wall's_area_in_the_cell_Å2": 30.3, "images'_energies_meV": [0, 15, 230, 445, 308, 446, 270, 28, 0], "share_of_the_step's_dipole_by_formal_charges": [0.0, 0.01, 0.11, 0.3, 0.5, 0.7, 0.86, 0.99, 1.0], "furthest_move": "Cd, by 1.43 Å", "order": "The cell's 2 moving rows go one after another."}}, "in_r²SCAN": {"lattice_Å": {"a": 4.21, "c": 7.271}, "tensile_stress_GPa": {"a": -2.6, "c": 0.0}, "change_of_polarisation_as_the_wall_passes_by_Berry_phases_µC_per_cm2": 106.9}, "in_PBEsol": {"lattice_Å": {"a": 4.174, "c": 7.215}, "tensile_stress_GPa": {"a": -2.6, "c": 0.0}, "change_of_polarisation_as_the_wall_passes_by_Berry_phases_µC_per_cm2": 108.5}, "band_edges": {"about": "On the k-mesh, with the potentials lined up in the middles of the domains.", "r²SCAN+rVV10": {"gap_of_a_single_domain_eV": 0.989, "gap_of_the_cell_with_walls_eV": 1.027, "shifts_of_its_valence_and_conduction_edges_eV": [0.01, 0.04]}, "HSE06": {"gap_of_a_single_domain_eV": 1.455, "gap_of_the_cell_with_walls_eV": 1.503, "shifts_of_its_valence_and_conduction_edges_eV": [-0.01, 0.04]}}, "structure_in_r²SCAN+rVV10": {"about": "The atoms within 5.5 Å of the plane where the domains were joined, in Å.", "cell": [[7.245, 0.0, 0.0], [0.0, 4.187, 0.0], [0.0, 2.093, 32.822]], "atoms": ["Cd 2.790 0.000 -4.956", "Se 0.170 0.000 -4.793", "Cd -0.808 0.001 -2.351", "Se 3.821 0.001 -2.542", "Cd 2.754 2.094 -1.445", "Se 0.133 2.094 -1.145", "Cd 0.652 2.093 1.460", "Se 3.273 2.093 1.162", "Cd 4.210 4.187 2.372", "Se -0.417 4.186 2.553", "Cd 0.615 4.187 4.965", "Se 3.236 4.187 4.816"]}, "notes_on_the_results": {"doubts": ["In r²SCAN+rVV10: Even in the middles of the domains, atoms lie up to 0.06 Å from the perfect crystal's places, so the two walls may feel each other.", "The functionals' separate relaxations may have ended in unlike forms of the wall, so part of their spread may come from the search."]}, "run_times": ["r²SCAN+rVV10 relaxation of the unit cell in our DFT code, with starts or steps proposed by the learned potential PET-MAD, and its Berry phases, 2 runs (4 atoms): 41 to 94 s each on 8 vCPUs (AMD EPYC, Intel Xeon).", "r²SCAN+rVV10 relaxations and elastic bands of a clean wall in our DFT code, with starts or steps proposed by the learned potential PET-MAD (36 atoms): 448 s on 16 vCPUs (AMD EPYC).", "r²SCAN+rVV10 single points in our DFT code, with a search for lower electronic states (36 atoms): 191 s on 16 vCPUs (Intel Xeon).", "LDA relaxation of the unit cell in our DFT code, with starts or steps proposed by the learned potential PET-MAD, and its Berry phases, 2 runs (4 atoms): 55 to 145 s each on 8 vCPUs (AMD EPYC, Intel Xeon).", "LDA single points in our DFT code, with a search for lower electronic states (36 atoms): 113 s on 16 vCPUs (Intel Xeon).", "HSE06 relaxation of the unit cell in our DFT code, with starts or steps proposed by the learned potential PET-MAD, 2 runs (4 atoms): 63 to 76 s each on 8 vCPUs (Intel Xeon).", "HSE06 single points in our DFT code, with a search for lower electronic states (36 atoms): 2,545 s on 16 vCPUs (Intel Xeon).", "r²SCAN relaxation of the unit cell in our DFT code, with starts or steps proposed by the learned potential PET-MAD, and its Berry phases, 2 runs (4 atoms): 60 to 85 s each on 8 vCPUs (AMD EPYC, Intel Xeon).", "r²SCAN relaxations and elastic bands of a clean wall in our DFT code, with starts or steps proposed by the learned potential PET-MAD (36 atoms): 633 s on 16 vCPUs (AMD EPYC).", "r²SCAN single points in our DFT code, with a search for lower electronic states (36 atoms): 41 s on 16 vCPUs (AMD EPYC).", "PBEsol relaxation of the unit cell in our DFT code, with starts or steps proposed by the learned potential PET-MAD, and its Berry phases, 2 runs (4 atoms): 73 to 83 s each on 8 vCPUs (AMD EPYC, Intel Xeon).", "PBEsol relaxations and elastic bands of a clean wall in our DFT code, with starts or steps proposed by the learned potential PET-MAD (36 atoms): 376 s on 16 vCPUs (Intel Xeon).", "PBEsol single points in our DFT code, with a search for lower electronic states (36 atoms): 32 s on 16 vCPUs (AMD EPYC)."]}